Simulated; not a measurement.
{"formula": "Li2ZnGe", "space_group": "F-43m", "property": "Pockels effect", "method": {"name": "r²SCAN perturbation theory for χ⁽²⁾, the Raman tensors, the Born charges and the vibrations at Γ, in a clamped cell at 0 K and at low optical frequency", "program": "The DFT code, with our own scripts for combining those by Veithen, Gonze and Ghosez's formula", "known_error": "The error of these figures isn't known, since our tests against measurement counted no such run."}, "notes": ["A direction in square brackets is a lattice vector's.", "The remaining notes are on the crystal's structure and ground state.", "A real form can lie above another if it is made at high pressure or temperature. DFT can also misrank two forms, as r²SCAN puts rutile above anatase, and hcp Co above bcc."], "caution": "Some of these results are doubtful; see the notes after them.", "values": {"largest_r_pm_per_V": null, "largest_n3r_pm_per_V": null, "largest_n3r_over_the_permittivity_along_the_field_pm_per_V": null}, "structure": {"cell": {"a": 6.099}, "sites": [["Li", "4a", 0, 0, 0], ["Li", "4c", 0.25, 0.25, 0.25], ["Zn", "4b", 0.5, 0.5, 0.5], ["Ge", "4d", 0.75, 0.75, 0.75]], "relaxed_in": "r²SCAN", "starting_structure": "a measured one from the Crystallography Open Database"}, "ground_state": {"method": "r²SCAN", "program": "dft", "energy_above_hull_meV_per_atom": 25, "magnetic_order": "none"}, "notes_on_the_results": {"notes": ["This run failed a check, so its figures are only in these notes, as calculated, and aren't given as values. In r²SCAN the gap is only 0.29 eV, under our limit of 0.3 eV, below which a response of third order may be far off.", "The electrons' response keeps r²SCAN's own gap, which is about 0.3 eV on its k-mesh, though a mesh can miss the band edges. The cell is clamped, as above its acoustic resonances, so the part that a piezoelectric strain adds is left out.", "r in pm/V, with its electrons' and its ions' parts in brackets, and x, y and z along a, b and c: r₄₁ = −4.77 (−4.25, −0.52), and symmetry gives the rest.", "The largest coefficient for any polarisation of the light and direction of the field is 5.51 pm/V, for light polarised along [111] and a field along [111]. The clamped permittivity along that field is 31.9.", "Of that coefficient, taken as positive, the electrons give +4.91 pm/V and the ions +0.60. The ions' largest parts come from the vibrations at 257 cm⁻¹ (+0.48 pm/V, with its kinetic energy 90% on Li) and 170 cm⁻¹ (+0.08 pm/V, with 50% on Zn and 49% on Ge).", "The electrons' refractive index n at low frequency is 4.655. A field E changes the refractive index n by −n³rE/2.", "The product n³r reaches 555 pm/V, for about the same light and field as r.", "The ratio of n³r to the clamped permittivity along the field reaches 17.4 pm/V, for about the same light and field as r.", "The remaining notes are on the crystal's structure and ground state.", "The crystal lies 25 meV per atom above another structure of this formula, one from the Materials Project in space group P-3m1.", "In r²SCAN, a gap as narrow as this crystal's is often half the real one, or less."]}, "run_times": {"this_property": ["r²SCAN DFPT Raman tensors and χ⁽²⁾ with their ground state (4 atoms, 6×6×6 k-mesh, 10×10×10 k-mesh for the density and further k-points of its own for the field's response): 28 s on 16 vCPUs (AMD EPYC).", "r²SCAN DFPT Γ-point phonons, permittivity and Born charges with their ground state (4 atoms, 7×7×7 k-mesh, 11×11×11 k-mesh for the density and further k-points of its own for the field's response): 21 s on 4 vCPUs (AMD EPYC).", "Together these used 8.9 vCPU-minutes."]}}